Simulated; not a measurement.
{"formula": "PdPt8", "space_group": "I4/mmm", "property": "band gap", "method": {"name": "HSE06, without phonons or spin–orbit coupling", "program": "dft", "known_error": "In our tests HSE06 closed several narrow gaps, of up to 0.3 eV, and an optical one of 0.75 eV. A zero can also be false where the real crystal has a lower symmetry."}, "caution": "The crystal's structure or ground state is in some doubt; see the notes after the results.", "structure": {"cell": {"a": 8.349, "c": 3.941}, "sites": [["Pd", "2a", 0, 0, 0], ["Pt", "8h", 0.3335, 0.3335, 0], ["Pt", "8i", 0.3327, 0, 0]], "relaxed_in": "r²SCAN", "starting_structure": "a calculated one from the Alexandria database"}, "values": {"band_gap_eV": 0.0}, "ground_state": {"method": "r²SCAN", "program": "dft", "energy_above_hull_meV_per_atom": 5, "band_gap_eV": 0.0, "band_gap_with_spin_orbit_eV": 0.0, "magnetic_order": "ferromagnetic", "kind_of_order_is_decided_in_this_method": false}, "notes_on_the_results": {"notes": ["Neither spin has a gap at the Fermi level in HSE06.", "The remaining notes are on the crystal's structure and ground state.", "The magnetic order is undecided, since the lowest states are too close to rank with confidence. DFT often gives a metal weak moments that the real one lacks, so this one's may not be real.", "The moments vanish in a run with spin–orbit coupling, so the magnetic order that is given may exist only without it."]}, "run_times": {"this_property": ["HSE06 single point with band energies (9 atoms, 192 k-points, bands at 4 k-points, spin-polarised): 2.1 min on 16 vCPUs (Intel Xeon).", "HSE06 single point (9 atoms, 192 k-points, spin-polarised): 33 s on 16 vCPUs (AMD EPYC).", "Together these used 42 vCPU-minutes."]}}